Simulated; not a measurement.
{"formula": "Ba5(BO3)3Cl", "space_group": "C222_1", "property": "dielectric response", "method": {"name": "r²SCAN perturbation theory, at 0 K", "program": "dft", "known_error": "In our tests against measurements, in r²SCAN, electronic permittivities of main-group and closed-shell compounds were typically 4% too high (65 crystals), and static ones under 20 were 4% off (85, mostly measured at room temperature)."}, "notes": ["The indices and the reflectance, at normal incidence, hold well below the gap and above the vibrations, and the polarisability is by Clausius and Mossotti's relation. A single permittivity is a mean over directions, and the single index and the reflectance follow from the mean electronic permittivity. The principal indices are listed lowest first, and the birefringence is their spread.", "Tensors have x along a and y in the plane of a and b, and a Born tensor is that of the atom at its site's listed position, with a row for each direction of the field. An element's sites are numbered in the structure's order.", "The listed frequencies are harmonic, at Γ and transverse, with each degenerate set given once. Stability away from Γ wasn't calculated.", "The static permittivity is for a cell that keeps its shape, so it leaves out any part from a piezoelectric strain.", "The remaining notes are on the crystal's structure and ground state.", "The gap in r²SCAN is typically 20 to 30% too narrow, by our tests."], "values": {"static_permittivity": 10.9, "electronic_permittivity": 3.09, "ionic_permittivity": 7.76, "refractive_index": 1.76, "principal_refractive_indices": [1.746, 1.758, 1.773], "birefringence": 0.027, "reflectance_below_the_gap": 0.076, "electronic_polarisability_Å3_per_formula_unit": 30.4, "static_permittivity_tensor": [[10.0, 0, 0], [0, 11.3, 0], [0, 0, 11.2]], "electronic_permittivity_tensor": [[3.14, 0, 0], [0, 3.09, 0], [0, 0, 3.05]], "born_charges_e": [{"site": "Ba1", "mean": 2.72, "tensor": [[2.75, 0, 0], [0, 2.75, -0.3], [0, -0.31, 2.65]]}, {"site": "Ba2", "mean": 2.66, "tensor": [[2.56, 0, -0.29], [0, 2.43, 0], [-0.33, 0, 2.98]]}, {"site": "Ba3", "mean": 2.66, "tensor": [[2.5, 0, -0.04], [0, 2.58, 0], [-0.1, 0, 2.9]]}, {"site": "Ba4", "mean": 2.62, "tensor": [[2.84, 0.02, -0.1], [0.03, 2.54, 0.09], [-0.13, 0.07, 2.47]]}, {"site": "B1", "mean": 1.87, "tensor": [[2.51, 0, 0], [0, 0.5, -0.15], [0, 0.01, 2.6]]}, {"site": "B2", "mean": 2.02, "tensor": [[2.54, -0.32, 0.68], [-0.34, 2.6, 0.91], [0.77, 0.94, 0.92]]}, {"site": "O1", "mean": -2.01, "tensor": [[-2.68, 0, 0], [0, -1.58, 0.06], [0, 0.03, -1.78]]}, {"site": "O2", "mean": -2.03, "tensor": [[-2.03, -0.24, -0.39], [-0.27, -2.08, -0.42], [-0.43, -0.36, -1.98]]}, {"site": "O3", "mean": -2.02, "tensor": [[-2.07, 0.44, 0.04], [0.51, -2.45, -0.52], [0.02, -0.49, -1.53]]}, {"site": "O4", "mean": -1.97, "tensor": [[-2.56, 0.31, 0.42], [0.3, -1.98, 0.08], [0.44, 0.09, -1.38]]}, {"site": "O5", "mean": -1.93, "tensor": [[-1.93, -0.11, 0.34], [-0.14, -1.43, 0.05], [0.33, 0.01, -2.43]]}, {"site": "Cl", "mean": -1.27, "tensor": [[-1.22, 0, -0.15], [0, -1.09, 0], [-0.14, 0, -1.5]]}], "infrared_active_frequencies_cm-1": [57, 60, 60, 61, 69, 70, 70, 74, 74, 81, 85, 86, 99, 103, 106, 106, 116, 123, 127, 134, 137, 137, 140, 141, 142, 144, 149, 150, 153, 163, 170, 175, 177, 178, 185, 187, 189, 194, 194, 198, 203, 203, 209, 210, 217, 218, 219, 229, 232, 235, 263, 265, 287, 291, 567, 571, 573, 574, 580, 580, 581, 582, 583, 751, 757, 759, 778, 780, 902, 903, 904, 905, 1180, 1187, 1217, 1230, 1232, 1245, 1245, 1249, 1270], "permittivity_that_each_adds": [0.0, 0.14, 0.14, 0.03, 0.0, 0.01, 0.59, 0.04, 0.27, 0.12, 0.03, 0.08, 0.0, 0.0, 0.05, 0.01, 0.07, 0.04, 0.03, 0.09, 0.25, 0.11, 0.08, 0.12, 0.13, 0.02, 0.02, 0.66, 0.0, 0.26, 0.0, 0.63, 1.39, 0.04, 0.45, 0.16, 0.08, 0.04, 0.0, 0.18, 0.01, 0.2, 0.12, 0.06, 0.01, 0.43, 0.0, 0.02, 0.0, 0.06, 0.0, 0.11, 0.01, 0.01, 0.0, 0.0, 0.0, 0.01, 0.0, 0.01, 0.0, 0.0, 0.0, 0.02, 0.0, 0.0, 0.0, 0.02, 0.0, 0.0, 0.0, 0.0, 0.12, 0.0, 0.0, 0.04, 0.01, 0.03, 0.02, 0.02, 0.06], "other_optical_frequencies_cm-1": [72, 78, 89, 98, 119, 136, 143, 158, 168, 190, 204, 207, 222, 245, 268, 567, 587, 590, 751, 904, 908, 1178, 1196, 1259], "highest_polar_longitudinal_frequency_cm-1": 1317}, "structure": {"cell": {"a": 10.491, "b": 14.918, "c": 7.914}, "sites": [["Ba", "4a", 0.2392, 0, 0], ["Ba", "4b", 0, 0.3631, 0.25], ["Ba", "4b", 0, 0.6411, 0.25], ["Ba", "8c", 0.1349, 0.1297, 0.5575], ["B", "4a", 0.6267, 0, 0], ["B", "8c", 0.1945, 0.2095, 0.9692], ["O", "4a", 0.4938, 0, 0], ["O", "8c", 0.1208, 0.1492, 0.8804], ["O", "8c", 0.1433, 0.2917, 0.0142], ["O", "8c", 0.1796, 0.3117, 0.5098], ["O", "8c", 0.1901, 0.4992, 0.8471], ["Cl", "4b", 0, 0.0471, 0.25]], "relaxed_in": "r²SCAN", "starting_structure": "a calculated one from the Materials Project"}, "ground_state": {"method": "r²SCAN", "program": "dft", "energy_above_hull_meV_per_atom": 0, "magnetic_order": "none"}, "notes_on_the_results": {"notes": ["Of the 7.76 that the ions add to the mean permittivity, 1.39 comes from the vibration at 177 cm⁻¹ (kinetic energy 73% O, 15% Ba and 12% B), 0.66 from that at 150 cm⁻¹ (49% O, 28% Ba and 15% Cl) and 0.63 from that at 175 cm⁻¹ (71% O, 12% Ba and 11% B). The lowest vibration that adds 0.1 or more is at 60 cm⁻¹ (83% Ba and 15% O), and adds 0.14. The polar vibrations' mean frequency, weighted by what each adds and taken over inverse squares, is 124 cm⁻¹.", "The lowest optical vibration's kinetic energy is 86% Ba, and the highest one's 74% B and 26% O."]}, "run_times": {"this_property": ["r²SCAN DFPT Γ-point phonons, permittivity and Born charges with their ground state (36 atoms, 3×3×3 k-mesh, further k-points of its own for the field's response): 1.9 min on 16 vCPUs (AMD EPYC)."]}}